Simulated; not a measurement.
{"formula": "KSbO3", "space_group": "Pn-3", "property": "electric field gradients and quadrupole couplings", "method": {"name": "r²SCAN", "program": "dft", "known_error": "In our tests on 74 crystals, 83 quadrupole couplings of various elements lay typically 10% from the measured ones, and within 25% four times in five, though small ones can be far off."}, "notes": ["The gradients are for atoms at rest. Vzz is the tensor's principal value of largest size. A coupling is the size of eQVzz/h, for the isotope's tabulated quadrupole moment Q (Stone, IAEA, INDC(NDS)-0833, 2021). A site's number counts its element's sites in the structure's order.", "Spin–orbit coupling is left out, which can move the gradients at and beside Sb. In our tests it moved some heavy elements' by next to nothing, and Bi's in Bi₂Se₃ by over half.", "The remaining notes are on the crystal's structure and ground state.", "The gap in r²SCAN is typically 20 to 30% too narrow, by our tests."], "values": {"sites": {"K1": {"Vzz_1e21_V_per_m2": 6.51, "asymmetry": 0.0, "isotope": "39K", "quadrupole_coupling_size_MHz": 9.5, "highest_NQR_line_MHz": 4.75}, "K2": {"Vzz_1e21_V_per_m2": 5.33, "asymmetry": 0.0, "isotope": "39K", "quadrupole_coupling_size_MHz": 7.77, "highest_NQR_line_MHz": 3.89}, "Sb": {"Vzz_1e21_V_per_m2": 5.57, "asymmetry": 0.74, "Vzz_axis": "along ⟨100⟩ (towards a neighbouring O)", "isotope": "121Sb", "quadrupole_coupling_size_MHz": 73.1, "highest_NQR_line_MHz": 20.2}, "O1": {"Vzz_1e21_V_per_m2": -10.1, "asymmetry": 0.62, "isotope": "17O", "quadrupole_coupling_size_MHz": 6.23, "highest_NQR_line_MHz": 1.76}, "O2": {"Vzz_1e21_V_per_m2": 11.9, "asymmetry": 0.53, "isotope": "17O", "quadrupole_coupling_size_MHz": 7.34, "highest_NQR_line_MHz": 2.1}}}, "structure": {"origin_choice": 2, "cell": {"a": 9.619}, "sites": [["K", "4b", 0, 0, 0], ["K", "8e", 0.4036, 0.4036, 0.4036], ["Sb", "12g", 0.0924, 0.75, 0.25], ["O", "12f", 0.6121, 0.25, 0.25], ["O", "24h", 0.0405, 0.0944, 0.7468]], "relaxed_in": "r²SCAN", "starting_structure": "a measured one from the Crystallography Open Database"}, "ground_state": {"method": "r²SCAN", "program": "dft", "energy_above_hull_meV_per_atom": 0, "magnetic_order": "none"}, "notes_on_the_results": {"notes": ["By Löwdin's projections, Sb's p orbital along the axis of Vzz holds 0.60 electrons, and the two across it 0.59 each on average. These counts move charge from anions to cations, so they compare only between sites with like neighbours, and to about 0.03 electron. In our tests an imbalance of under 0.2 electron followed the gradient poorly."]}, "run_times": {"this_property": ["r²SCAN single point with electric field gradients (60 atoms, 54 k-points): 15 s on 16 vCPUs (Intel Xeon).", "r²SCAN single point (60 atoms, 54 k-points): 19 s on 16 vCPUs (AMD EPYC).", "Together these used 9.1 vCPU-minutes."]}}